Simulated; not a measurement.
{"reaction": "[Ba(H₂O)₉]²⁺ + C₃H₂O₄²⁻ ⇌ [Ba(C₃H₂O₄)(H₂O)₆] + 3 H₂O", "what": "Binding of C₃H₂O₄²⁻, to give Ba(II) with 1 × malonate, at a net charge of 0", "ligand": {"name": "malonate", "as_a_neutral_molecule": "C₃H₄O₄", "SMILES_without_its_movable_protons,_and_with_its_donors_numbered": "[O-:1]C(=[O:2])CC([O-:3])=[O:4]"}, "about": "An equilibrium in water at 25 °C and infinite dilution, of the sort that decides what wet etches, cleans and polishes dissolve and keep in solution. A complex here has one central atom, and is given in its lowest form found, with whatever number of bound waters that has. Ions and ligands are crossed to fill series, so many of these species would really precipitate, polymerise or react further, or form too slowly to be seen, and none of that is considered.", "series": ["Binding of C₃H₂O₄²⁻, to give M(II) with 1 × malonate, at a net charge of 0", "Binding of L, with a charge of −2, to give Ba(II) with 1 × L, at a net charge of 0", "Binding of C₃H₂O₄²⁻, to give Ba(II) with n × malonate, at a net charge of +2 − 2n"], "method": {"solvent": "There are two models of the water, both inside a continuum. The fuller one gives each solute 12 explicit outer waters, beyond any that are bound to its centre. The other has no outer waters. The continuum has no hydrogen bonds, and hydrates small or highly charged ions too weakly, so without outer waters a reaction that neutralises charge is often too favourable by many powers of ten.", "structures": "The learned potential OrbMol-v2, with a cheap continuum and corrections from DFT, searched the number of bound waters, the donors, the protons' places, the shape and the conformation. The lowest forms were then relaxed in B3LYP-D4 by PySCF, in C-PCM water with SMD's radii, with def2-SVP on H to F, def2-TZVP on heavier atoms (less the main groups' f functions), and diffuse functions on N, chalcogens and halogens. They were ranked by their free energy in ωB97M-V, the main method, less 8 kJ/mol for each bound water, which is our estimate of its gain from outer waters. The lowest was given outer waters, as were any close second and any likely form with one or two more bound waters, which may last only among outer ones. The lowest of those was then taken, by that method and the potential's vibrations, or by DFT's own where those were in doubt. It's used in every method. The model with no outer waters uses the form from which that cluster was begun, which needn't be its own lowest. Except under its clusters, a species is described below as it is with no outer waters.", "outer_waters": "The learned potential searched about 250 arrangements of the outer waters on that form, and B3LYP-D4 relaxed the whole of the likeliest cluster in which the solute keeps its protons and ligands. Its vibrations are from one-sided differences of DFT's forces, less the potential's estimate of their anharmonic error. A solute X has the chemical potential of X(H₂O)₁₂, less that of (H₂O)₁₂ at a twelfth of the liquid's concentration. One minimum so stands for the liquid's many arrangements. Bound waters may come off as it relaxes, which leaves more than 12 outer ones, and those further ones are subtracted at water's own chemical potential. The solute's conformation isn't searched again among the waters, so it may keep an inner hydrogen bond that they would really open. A free ligand, or an ion with only water's ligands, usually has the mean of two or three independent searches. Any CCSD(T) value with outer waters is ωB97M-V's, plus what CCSD(T) changes in the reaction without them, in which each proton is for this counted as H₃O⁺ less H₂O. There is none if a species has another form among the waters.", "free_energies": "All methods share the terms for nuclear motion: a rigid rotor with B3LYP-D4's unscaled harmonic vibrations, from differences of its forces, with Grimme's free-rotor entropy for modes under about 100 cm⁻¹. Small imaginary wavenumbers, which waters' nearly free turns often give, count as real. The terms include the spin's multiplicity and the symmetry number, which for a complex and its clusters is that of its donors on the nearest ideal polyhedron, halved if it's chiral and its ligand isn't. A linear complex has the whole molecule's, if that is larger. Other forms, conformers and orbital degeneracy aren't counted. Solutes are at 1 mol/L, and water is the pure liquid.", "energies": "Final energies are single points by PySCF, in the def2-TZVPD basis with density fitting, in SMD's continuum of water at 25 °C, with SMD18's radii for Br and I and at least 2 Å for each metal. Elements past Kr have def2's scalar-relativistic core potentials, and there is no other relativity, no spin–orbit coupling and no counterpoise correction. The second continuum is C-PCM, with 1.2 times the van der Waals radii (1.32 Å for H, and at least 2.4 Å for metals) and no surface tensions. The values in a vacuum are on the same structures. There most ions with two or more negative charges don't bind their last electrons, which only the basis holds in. Ba's radius in SMD is set to 2.68 Å, from Mantina and colleagues (doi:10.1021/jp8111556), in place of PySCF's default of 2.49 Å.", "water": "With outer waters, a water molecule's chemical potential is the step from (H₂O)₁₂ to (H₂O)₁₃, by the means of about 16 searches of each. Without them, it's that of one molecule in the continuum, at 55.34 mol/L.", "properties": "Charges, spins and Wiberg's bond orders are of ωB97M-V's orbitals in SMD, in intrinsic atomic orbitals that are built on the free atoms' Hartree–Fock orbitals. The frontier levels are that calculation's too, where the lowest empty one is often a diffuse state, and the dipole is about the centre of mass.", "tests": "Of 464 species that were searched again with twice the starts, 13 came out over 14 kJ/mol lower with outer waters, which is 2.5 powers of ten in a constant, and 13 as much higher. The largest fall was 25 kJ/mol. Of 925 searches of outer waters on ions that had several, 1 ended over 25 kJ/mol above their middle one, or the lower of two. Such a stray is left out, but wouldn't be noticed in a complex with a ligand, which nearly always has only one. In 189 reactions with no outer waters, ωB97M-V/def2-QZVPPD was 2.9 kJ/mol from the main method on average (4.2% of their free energies' mean size). In 189 reactions with no outer waters, ωB97M-V by Psi4 was 0.9 kJ/mol from the main method on average (1.3% of their free energies' mean size).", "runs": "The runs below include those on rival forms, whose warnings needn't apply to the forms that are used."}, "results": [{"model": "with 12 outer waters", "equation": "[Ba(H₂O)₉]²⁺ + C₃H₂O₄²⁻ ⇌ [Ba(C₃H₂O₄)(H₂O)₆] + 3 H₂O", "known_error": "Against 553 binding constants that were measured, or follow from measured constants, ωB97M-V's values with 12 outer waters were 2.5 powers of ten off on average (50% of their mean size), with a mean error of +1.8. The other methods' average misses were: PBE0-D3(BJ) 3.3, r²SCAN-D4 2.9, CCSD(T) 2.5 (on 131). Between like-charged cases that differ only in the ion or the ligand, the 2741 changes were off by 67% of their measured mean size, and 92% of the 1754 of a power of ten or more had the right sign. Within one oxidation state, the 2708 changes were off by 67% of their measured mean size, and 92% of the 1736 of a power of ten or more had the right sign. The check of ωB97M-V, whose marks were 2 powers of ten, 50% and 85%, was missed. For the 172 with a ligand that we class, like this one, as binding by two donors, the mean error was +2.3, with a standard deviation of 1.8. For the 77 with this case's charges, the mean error was +2.1, with a standard deviation of 2.1. For the 10 with this ion, the mean error was +0.8, with a standard deviation of 3.5. For the 6 with this ligand, the mean error was +1.2, with a standard deviation of 2.1.", "scatter": "Independent searches of one solute's outer waters scatter by about 6 kJ/mol, which here is a standard deviation of about 1.4 in the value.", "log₁₀ K of binding": {"ωB97M-V": 0.4, "PBE0-D3(BJ)": 2.9, "r²SCAN-D4": 1.2}, "agreement": "The 3 methods agree in sign, and span 2.5. They share the structures and the model of the water, whose errors aren't in that spread."}, {"model": "with no outer waters", "equation": "[Ba(H₂O)₉]²⁺ + C₃H₂O₄²⁻ ⇌ [Ba(C₃H₂O₄)(H₂O)₈] + H₂O", "known_error": "Against 553 binding constants that were measured, or follow from measured constants, ωB97M-V's values with no outer waters were 9.3 powers of ten off on average (185% of their mean size), with a mean error of +9.3. The other methods' average misses were: PBE0-D3(BJ) 10.0, r²SCAN-D4 10.1, LC-ωPBE-D3(BJ) 10.4, CCSD(T) 9.1 (on 188). Between like-charged cases that differ only in the ion or the ligand, the 2741 changes were off by 121% of their measured mean size, and 93% of the 1754 of a power of ten or more had the right sign. Within one oxidation state, the 2708 changes were off by 120% of their measured mean size, and 93% of the 1736 of a power of ten or more had the right sign. The check of ωB97M-V, whose marks were 2 powers of ten, 50% and 85%, was missed. For the 172 with a ligand that we class, like this one, as binding by two donors, the mean error was +9.8, with a standard deviation of 4.6. For the 77 with this case's charges, the mean error was +10.2, with a standard deviation of 3.4. For the 10 with this ion, the mean error was +4.3, with a standard deviation of 5.2. For the 6 with this ligand, the mean error was +11.8, with a standard deviation of 3.9.", "log₁₀ K of binding": {"ωB97M-V": 3.9, "PBE0-D3(BJ)": 4.9, "r²SCAN-D4": 5.2, "LC-ωPBE-D3(BJ)": 3.4}, "agreement": "The 4 methods agree in sign, and span 1.8, or 46% of ωB97M-V's value. They share the structures and the model of the water, whose errors aren't in that spread.", "in_another_continuum": {"ωB97M-V in C-PCM": 8.9}}], "free_energy's_parts_kJ_per_mol": {"ωB97M-V energy in a vacuum": -1314.9, "ωB97M-V SMD solvation": 1245.2, "B3LYP-D4 nuclear motion, with spin and symmetry": 47.2, "total with no outer waters": -22.5, "ωB97M-V change to the model with outer waters": 20.2, "total with 12 outer waters": -2.3}, "species": [{"species": "[Ba(H₂O)₉]²⁺", "spin": "singlet", "coordination_number": 9, "shape": "tricapped trigonal prismatic", "bonds_to_the_centre": [{"donor": "H₂O", "B3LYP-D4_lengths_Å": [2.837, 2.84, 2.84, 2.843, 2.843, 2.843, 2.853, 2.855, 2.857], "ωB97M-V_bond_orders": [0.04, 0.04, 0.04, 0.04, 0.04, 0.04, 0.04, 0.04, 0.04]}], "ωB97M-V_charges_e": {"Ba": 1.83, "H₂O, on average": 0.02}, "most_positive_proton": {"on": "O", "ωB97M-V_charge_e": 0.421, "B3LYP-D4_bond_length_Å": 0.969}, "ωB97M-V_levels_eV": {"highest filled": -11.929, "lowest empty": 0.195}, "ωB97M-V_dipole_D": 3.7, "ωB97M-V_SMD_solvation_energy_kJ_per_mol": -777.5, "B3LYP-D4_zero_point_energy_kJ_per_mol": 541.3, "B3LYP-D4_symmetric_stretch_of_the_bonds_to_the_centre_cm⁻¹": 205, "symmetry_number": 6, "searched": {"relaxations by the learned potential": 132, "constitutions ranked by DFT": 6, "forms that DFT began to relax": 6}, "other_forms": [{"form": "[Ba(H₂O)₈]²⁺", "spin": "singlet", "shape": "square antiprismatic", "donors": {"H₂O": 8}, "free_energy_above_it_with_no_outer_waters_kJ_per_mol": {"ωB97M-V": -0.6, "PBE0-D3(BJ)": -3.5, "r²SCAN-D4": 1.4, "LC-ωPBE-D3(BJ)": -4.7}}, {"form": "[Ba(H₂O)₇]²⁺", "spin": "singlet", "shape": "capped trigonal prismatic", "donors": {"H₂O": 7}, "free_energy_above_it_with_no_outer_waters_kJ_per_mol": {"ωB97M-V": 2.5, "PBE0-D3(BJ)": -2.9, "r²SCAN-D4": 5.3, "LC-ωPBE-D3(BJ)": -4.9}}], "forms_compared_with_outer_waters": {"about": "Each is from its own search, and as DFT left it. Their free energies are by ωB97M-V and the learned potential's vibrations, and are unsure by about 10 kJ/mol. ", "forms": [{"form": "[Ba(H₂O)₉]²⁺", "spin": "singlet", "shape": "capped square antiprismatic", "donors": {"H₂O": 9}, "free_energy_kJ_per_mol": 0}, {"form": "[Ba(H₂O)₈]²⁺", "spin": "singlet", "shape": "square antiprismatic", "donors": {"H₂O": 8}, "free_energy_kJ_per_mol": 4}]}, "its_clusters_with_outer_waters": [{"hydrogen_bonds_given_to_the_outer_waters": 17, "hydrogen_bonds_taken_from_them": 6, "ωB97M-V_charge_on_them_e": 0.55, "B3LYP-D4_bonds_to_the_centre_Å": {"H₂O": [2.805, 2.842, 2.847, 2.872, 2.889, 2.909, 2.936, 2.967, 2.967]}, "ωB97M-V_chemical_potential_less_that_with_no_outer_waters_kJ_per_mol": 20.3}, {"hydrogen_bonds_given_to_the_outer_waters": 15, "hydrogen_bonds_taken_from_them": 7, "ωB97M-V_charge_on_them_e": 0.37, "B3LYP-D4_bonds_to_the_centre_Å": {"H₂O": [2.824, 2.869, 2.894, 2.898, 2.91, 2.918, 2.924, 2.926, 2.927]}, "ωB97M-V_chemical_potential_less_that_with_no_outer_waters_kJ_per_mol": 21.2}]}, {"species": "C₃H₂O₄²⁻", "spin": "singlet", "ωB97M-V_most_negative_donor's_charge_e": -0.79, "ωB97M-V_levels_eV": {"highest filled": -9.178, "lowest empty": 1.145}, "ωB97M-V_dipole_D": 4.65, "ωB97M-V_SMD_solvation_energy_kJ_per_mol": -908.0, "B3LYP-D4_zero_point_energy_kJ_per_mol": 134.9, "symmetry_number": 1, "searched": {"relaxations by the learned potential": 176, "constitutions ranked by DFT": 1, "forms that DFT began to relax": 2}, "its_clusters_with_outer_waters": [{"hydrogen_bonds_given_to_the_outer_waters": 0, "hydrogen_bonds_taken_from_them": 9, "ωB97M-V_charge_on_them_e": -0.65, "ωB97M-V_chemical_potential_less_that_with_no_outer_waters_kJ_per_mol": -29.5}, {"hydrogen_bonds_given_to_the_outer_waters": 0, "hydrogen_bonds_taken_from_them": 9, "ωB97M-V_charge_on_them_e": -0.65, "ωB97M-V_chemical_potential_less_that_with_no_outer_waters_kJ_per_mol": -34.2}, {"hydrogen_bonds_given_to_the_outer_waters": 0, "hydrogen_bonds_taken_from_them": 9, "ωB97M-V_charge_on_them_e": -0.63, "ωB97M-V_chemical_potential_less_that_with_no_outer_waters_kJ_per_mol": -34.3}]}, {"species": "[Ba(C₃H₂O₄)(H₂O)₈]", "spin": "singlet", "coordination_number": 9, "shape": "tricapped trigonal prismatic", "bonds_to_the_centre": [{"donor": "carboxyl O of C₃H₂O₄", "B3LYP-D4_lengths_Å": [2.729], "ωB97M-V_bond_orders": [0.06]}, {"donor": "H₂O", "B3LYP-D4_lengths_Å": [2.793, 2.825, 2.841, 2.867, 2.884, 2.907, 2.927, 2.928], "ωB97M-V_bond_orders": [0.04, 0.04, 0.04, 0.04, 0.04, 0.03, 0.03, "under 0.03"]}], "ωB97M-V_charges_e": {"Ba": 1.82, "C₃H₂O₄": -1.77, "H₂O, on average": -0.01}, "most_positive_proton": {"on": "O", "ωB97M-V_charge_e": 0.423, "B3LYP-D4_bond_length_Å": 0.97}, "ωB97M-V_levels_eV": {"highest filled": -9.513, "lowest empty": 0.308}, "ωB97M-V_dipole_D": 38.4, "ωB97M-V_SMD_solvation_energy_kJ_per_mol": -409.4, "B3LYP-D4_zero_point_energy_kJ_per_mol": 631.8, "symmetry_number": 1, "searched": {"relaxations by the learned potential": 220, "constitutions ranked by DFT": 32, "forms that DFT began to relax": 9}, "other_forms": [{"form": "[Ba(C₃H₂O₄)(H₂O)₇]", "spin": "singlet", "shape": "dodecahedral", "donors": {"carboxyl O of C₃H₂O₄": 1, "H₂O": 7}, "free_energy_above_it_with_no_outer_waters_kJ_per_mol": {"ωB97M-V": -16.9, "PBE0-D3(BJ)": -17.3, "r²SCAN-D4": -15.3, "LC-ωPBE-D3(BJ)": -20.4}}, {"form": "[Ba(C₃H₂O₄)(H₂O)₆]", "spin": "singlet", "shape": "dodecahedral", "donors": {"carboxyl O of C₃H₂O₄": 2, "H₂O": 6}, "free_energy_above_it_with_no_outer_waters_kJ_per_mol": {"ωB97M-V": -21.1, "PBE0-D3(BJ)": -15.5, "r²SCAN-D4": -14.5, "LC-ωPBE-D3(BJ)": -23.2}}], "B3LYP-D4_harmonic_wavenumbers_cm⁻¹": "25i 10 17 21 28 32 35 40 49 52 55 59 64 65 71 76 81 91 101 112 115 129 133 138 139 150 168 170 183 186 190 199 201 206 216 229 231 241 247 258 260 279 293 304 307 315 362 415 458 462 476 514 528 591 606 664 698 748 816 880 928 964 982 1175 1268 1363 1412 1468 1552 1555 1564 1570 1573 1575 1577 1581 1616 1622 3050 3066 3124 3260 3579 3717 3725 3766 3766 3770 3822 3823 3824 3833 3835 3843 3845 3850", "B3LYP-D4_atoms_Å": "Ba 0.000 0.000 0.000; O -0.147 -1.004 -3.920; C -1.151 -0.369 -3.481; O -1.123 0.377 -2.458; C -2.476 -0.535 -4.207; C -3.350 -1.680 -3.656; O -2.888 -2.426 -2.742; O -4.489 -1.811 -4.172; H -3.064 0.392 -4.139; H -2.302 -0.747 -5.273; O 2.189 -1.371 1.142; O 2.397 1.407 -0.855; O 1.786 -0.958 -2.112; O -2.718 0.138 0.901; O -0.763 2.730 -0.196; O -1.061 -2.462 -0.784; O -0.825 -1.351 2.463; O 0.440 1.252 2.560; H 2.269 -1.570 2.088; H 3.102 -1.278 0.828; H 2.351 2.232 -1.361; H 2.493 0.697 -1.524; H 2.213 -1.826 -2.087; H 1.111 -1.000 -2.856; H -3.160 0.956 1.173; H -2.604 -0.375 1.720; H -1.027 3.069 -1.065; H -0.219 3.435 0.188; H -1.487 -3.025 -0.122; H -1.707 -2.416 -1.540; H -0.549 -2.233 2.757; H -0.385 -0.727 3.066; H -0.106 2.005 2.835; H 1.340 1.489 2.836", "forms_compared_with_outer_waters": {"about": "Each is from its own search, and as DFT left it. Their free energies are by ωB97M-V and B3LYP-D4's vibrations, since the learned potential's were in doubt here.", "forms": [{"form": "[Ba(C₃H₂O₄)(H₂O)₆]", "spin": "singlet", "shape": "dodecahedral", "donors": {"carboxyl O of C₃H₂O₄": 2, "H₂O": 6}, "free_energy_kJ_per_mol": 0}, {"form": "[Ba(C₃H₂O₄)(H₂O)₇]", "spin": "singlet", "shape": "capped square antiprismatic", "donors": {"carboxyl O of C₃H₂O₄": 2, "H₂O": 7}, "free_energy_kJ_per_mol": 1}, {"form": "[Ba(C₃H₂O₄)(H₂O)₆]", "spin": "singlet", "shape": "square antiprismatic", "donors": {"carboxyl O of C₃H₂O₄": 2, "H₂O": 6}, "free_energy_kJ_per_mol": 10}]}, "its_clusters_with_outer_waters": [{"its_form_in_this_cluster": {"form": "[Ba(C₃H₂O₄)(H₂O)₆]", "spin": "singlet", "shape": "dodecahedral", "donors": {"carboxyl O of C₃H₂O₄": 2, "H₂O": 6}}, "hydrogen_bonds_given_to_the_outer_waters": 9, "hydrogen_bonds_taken_from_them": 9, "ωB97M-V_charge_on_them_e": -0.03, "B3LYP-D4_bonds_to_the_centre_Å": {"carboxyl O of C₃H₂O₄": [2.738, 2.817], "H₂O": [2.832, 2.837, 2.845, 2.846, 2.867, 2.967]}, "ωB97M-V_chemical_potential_less_that_with_no_outer_waters_kJ_per_mol": -0.7}], "the_first_cluster's_B3LYP-D4_atoms_Å": "Ba 0.000 0.000 0.000; O -0.148 -0.927 -4.012; C -1.093 -0.533 -3.280; O -1.048 0.518 -2.563; C -2.344 -1.391 -3.163; C -2.312 -2.252 -1.897; O -1.343 -2.120 -1.094; O -3.262 -3.063 -1.719; H -3.243 -0.757 -3.110; H -2.452 -2.060 -4.029; O 2.530 -1.582 2.912; O 2.767 0.057 0.752; O 1.840 -0.716 -2.049; O -2.569 0.410 1.120; O -0.313 2.794 -0.381; O 0.351 -4.262 -0.734; O -0.084 -1.873 2.141; O 0.537 1.281 2.622; H 2.498 -1.112 3.778; H 2.681 -0.883 2.232; H 3.102 0.988 0.693; H 3.314 -0.449 0.132; H 2.255 -1.573 -1.775; H 1.311 -0.883 -2.860; H -2.833 1.345 0.949; H -2.477 0.323 2.089; H -0.003 2.985 -1.301; H 0.250 3.314 0.234; H 0.100 -4.513 0.180; H -0.266 -3.520 -0.926; H -0.367 -2.813 2.033; H 0.838 -1.898 2.495; H -0.208 0.965 3.182; H 1.325 0.879 3.021; O 3.019 1.785 -2.281; H 3.183 2.113 -1.372; H 2.714 0.855 -2.171; O 3.444 2.658 0.393; H 4.291 3.005 0.709; H 2.741 3.155 0.880; O -1.544 -0.172 3.694; H -1.075 -0.942 3.285; H -1.802 -0.445 4.586; O -2.966 3.011 0.267; H -2.014 3.053 0.002; H -3.077 3.710 0.928; O -3.364 -4.325 0.675; H -3.304 -3.876 -0.212; H -3.761 -5.190 0.494; O -0.891 -4.466 1.764; H -0.896 -5.074 2.517; H -1.819 -4.464 1.402; O 2.801 -3.073 -1.073; H 1.944 -3.540 -0.911; H 3.270 -3.107 -0.208; O 1.278 3.710 1.665; H 0.963 2.935 2.192; H 1.224 4.485 2.244; O 0.503 2.739 -2.996; H 1.430 2.456 -2.808; H -0.012 1.895 -2.993; O 4.028 -3.370 1.438; H 3.575 -2.778 2.082; H 4.960 -3.109 1.472; O -5.289 -3.299 -3.538; H -5.962 -3.830 -3.088; H -4.558 -3.208 -2.877; O 2.202 -0.206 5.291; H 1.280 0.096 5.299; H 2.724 0.610 5.351"}], "run_times": ["a search by a learned potential (OrbMol-v2, with a cheap continuum), with single points and forces by B3LYP-D4 in C-PCM water in PySCF (31 atoms): 397 s on 8 vCPUs (Intel Xeon).", "relaxation of the likeliest forms by B3LYP-D4 in C-PCM water, in PySCF (31 atoms): 2,583 s on 8 vCPUs (AMD EPYC).", "a search by a learned potential (OrbMol-v2, with a cheap continuum), with single points by B3LYP-D4 in C-PCM water in PySCF, 2 runs (3 to 9 atoms): 18 to 68 s each on 8 vCPUs (AMD EPYC).", "relaxation of the likeliest forms by B3LYP-D4 in C-PCM water, in PySCF, 2 runs (3 to 9 atoms): 17 to 71 s each on 4 vCPUs (AMD EPYC).", "vibrations by B3LYP-D4 in C-PCM water, in PySCF, 2 runs (3 to 9 atoms): 5 to 139 s each on 4 vCPUs (AMD EPYC).", "def2-TZVPD single points in PySCF, in four functionals in SMD water, and in ωB97M-V also in C-PCM and a vacuum, 7 runs (3 to 31 atoms): 11 to 1,413 s each on 4 vCPUs (AMD EPYC, Intel Xeon).", "vibrations by B3LYP-D4 in C-PCM water, in PySCF, 5 runs (22 to 31 atoms): 326 to 2,511 s each on 16 vCPUs (AMD EPYC).", "a search of outer waters by a learned potential (OrbMol-v2, with a cheap continuum), 11 runs (45 to 70 atoms): 798 to 2,520 s each on 32 vCPUs (AMD EPYC, Intel Xeon).", "relaxation with outer waters by B3LYP-D4 in C-PCM water, in PySCF, 7 runs (45 to 64 atoms): 764 to 1,693 s each on 16 vCPUs (AMD EPYC, Intel Xeon).", "def2-TZVPD single points in PySCF, in three functionals in SMD water, 6 runs (61 to 67 atoms): 760 to 1,557 s each on 32 vCPUs (AMD EPYC, Intel Xeon).", "vibrations with outer waters by B3LYP-D4 in C-PCM water, in PySCF, 27 runs (45 to 70 atoms): 1,426 to 6,311 s each on 32 vCPUs (AMD EPYC, Intel Xeon).", "def2-TZVPD single points in PySCF, in three functionals in SMD water, 3 runs (45 atoms): 601 to 664 s each on 16 vCPUs (AMD EPYC).", "a search by a learned potential (OrbMol-v2, with a cheap continuum), with single points and forces by B3LYP-D4 in C-PCM water in PySCF (34 atoms): 1,107 s on 16 vCPUs (AMD EPYC).", "relaxation of the likeliest forms by B3LYP-D4 in C-PCM water, in PySCF (34 atoms): 1,891 s on 16 vCPUs (AMD EPYC).", "def2-TZVPD single points in PySCF, in four functionals in SMD water, and in ωB97M-V also in C-PCM and a vacuum, 4 runs (28 to 34 atoms): 870 to 1,460 s each on 8 vCPUs (AMD EPYC, Intel Xeon).", "vibrations by B3LYP-D4 in C-PCM water, in PySCF (34 atoms): 1,125 s on 32 vCPUs (AMD EPYC).", "a search for forms with more bound waters by a learned potential (OrbMol-v2, with a cheap continuum), with single points by B3LYP-D4 in C-PCM water in PySCF (34 atoms): 244 s on 8 vCPUs (AMD EPYC).", "relaxation with outer waters by B3LYP-D4 in C-PCM water, in PySCF, 4 runs (64 to 70 atoms): 1,730 to 3,063 s each on 32 vCPUs (AMD EPYC).", "def2-TZVPD single points in PySCF, in three functionals in SMD water, 2 runs (70 atoms): 1,045 to 1,218 s each on 60 vCPUs (Intel Xeon)."]}